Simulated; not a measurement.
{"formula": "Bi2Se3", "space_group": "Pnma", "property": "Seebeck coefficient against doping and temperature", "of": {"carriers": "holes"}, "method": {"name": "Boltzmann equation at a constant relaxation time, on r²SCAN's bands with spin–orbit coupling and without rVV10", "program": "The DFT code and BoltzTraP2 26.3.1", "known_error": "In our tests on 18 doped crystals with gaps under 1 eV in r²SCAN, it missed 76 measured coefficients by 24 μV/K in the median, and nine in ten by under 100. Our checks add no k-points between the lines that a note describes, so a value can occasionally be off by several times what they show, above all where many bands cross near an edge, as in a supercell."}, "notes": ["Each mass is that of one parabolic band with as many holes and the same conductivity or Seebeck coefficient. Those are of the holes alone, and count the undoped crystal's own among them.", "The values without an axis are for grains of all orientations side by side.", "While one sign of carrier conducts, the coefficient depends on how the relaxation time changes with energy, and not on its length. The second set of values has scattering in proportion to the density of states, which in doped crystals missed measurements by more, nearly always falling short, and sometimes had the wrong sign.", "The highest power factor is sought among the dopings of 10¹⁷ to 10²¹ per cm³ that give the coefficient the carriers' own sign, and leave the Fermi level within 0.5 eV of the gap.", "Doping only moves the Fermi level in the static crystal's bands, which is crude at 10²¹ per cm³. Phonon drag and polarons are left out, and whether the crystal can be so doped or so heated isn't calculated.", "The remaining notes are on the crystal's structure and ground state.", "A real form can lie above another if it is made at high pressure or temperature. DFT can also misrank two forms, as r²SCAN puts rutile above anatase, and hcp Co above bcc.", "Without spin–orbit coupling, the gap in r²SCAN+rVV10 of a compound of Pb, Bi or Po can be far wider than the real one, as it is in PbTe and Bi₂Te₃.", "With spin–orbit coupling a gap in r²SCAN+rVV10 is usually too narrow, so it needn't be nearer the real one than the gap without."], "caution": "Some of these results are doubtful; see the notes after them.", "structure": {"cell": {"a": 11.963, "b": 4.121, "c": 11.541}, "sites": [["Bi", "4c", 0.0147, 0.25, 0.171], ["Bi", "4c", 0.3449, 0.25, 0.9614], ["Se", "4c", 0.0534, 0.25, 0.633], ["Se", "4c", 0.2161, 0.25, 0.3027], ["Se", "4c", 0.3745, 0.25, 0.5531]], "relaxed_in": "r²SCAN+rVV10", "starting_structure": "a measured one from the Crystallography Open Database"}, "values": {"net_doping_per_cm3": [1e+18, 1e+19, 1e+20, 1e+21], "seebeck_coefficient_microvolt_per_K": {"300 K": [589, 391, 200, 72], "600 K": [661, 488, 293, 120], "900 K": [-60, 436, 344, 160]}, "seebeck_coefficient_with_scattering_by_density_of_states_microvolt_per_K": {"300 K": [549, 351, 153, 27], "600 K": [558, 430, 235, 75], "900 K": [-326, 222, 286, 110]}, "seebeck_coefficient_by_axis_microvolt_per_K": {"a": {"300 K": [583, 385, 192, 76], "600 K": [636, 495, 302, 147], "900 K": [-240, 366, 368, 193]}, "b": {"300 K": [591, 393, 201, 79], "600 K": [668, 491, 296, 125], "900 K": [-38, 445, 346, 162]}, "c": {"300 K": [589, 391, 202, 65], "600 K": [661, 483, 288, 109], "900 K": [-7, 444, 336, 150]}}, "conductivity_over_relaxation_time_1e18_per_ohm_m_s": {"300 K": [0.027, 0.26, 2.5, 17], "600 K": [0.019, 0.19, 1.8, 14], "900 K": [0.094, 0.17, 1.5, 12]}, "conductivity_over_relaxation_time_by_axis_1e18_per_ohm_m_s": {"a": {"300 K": [0.0078, 0.078, 0.73, 4.3], "600 K": [0.0057, 0.054, 0.52, 4.2], "900 K": [0.048, 0.057, 0.46, 4.1]}, "b": {"300 K": [0.035, 0.35, 3.3, 22], "600 K": [0.026, 0.25, 2.5, 20], "900 K": [0.12, 0.23, 2.0, 17]}, "c": {"300 K": [0.037, 0.37, 3.4, 24], "600 K": [0.026, 0.26, 2.5, 19], "900 K": [0.11, 0.22, 1.9, 16]}}, "undoped_seebeck_coefficient_microvolt_per_K": {"600 K": -256, "900 K": -173}, "undoped_seebeck_coefficient_with_scattering_by_density_of_states_microvolt_per_K": {"600 K": -543, "900 K": -372}, "undoped_seebeck_coefficient_by_axis_microvolt_per_K": {"a": {"600 K": -510, "900 K": -319}, "b": {"600 K": -203, "900 K": -157}, "c": {"600 K": -190, "900 K": -124}}, "undoped_conductivity_over_relaxation_time_1e18_per_ohm_m_s": {"600 K": 0.005, "900 K": 0.1}, "undoped_conductivity_over_relaxation_time_by_axis_1e18_per_ohm_m_s": {"a": {"600 K": 0.0028, "900 K": 0.054}, "b": {"600 K": 0.006, "900 K": 0.13}, "c": {"600 K": 0.0061, "900 K": 0.12}}, "undoped_carriers_of_each_sign_per_cm3": {"600 K": 8.3e+16, "900 K": 2.1e+18}, "fermi_level_below_the_valence_band_top_eV": {"300 K": [-0.12, -0.06, 0.01, 0.12], "600 K": [-0.3, -0.18, -0.06, 0.1], "900 K": [-0.43, -0.32, -0.14, 0.06]}, "conductivity_mass_in_electron_masses": {"300 K": [1.1, 1.1, 1.1, 1.7], "600 K": [1.5, 1.5, 1.5, 2.0], "900 K": [1.9, 1.9, 1.9, 2.3]}, "seebeck_mass_in_electron_masses": {"300 K": [2.1, 2.1, 2.1, 2.5], "600 K": [2.2, 2.2, 2.2, 2.3], "900 K": [2.3, 2.3, 2.3, 2.2]}, "highest_power_factor_over_relaxation_time_1e10_W_per_m_K2_s": {"300 K": 11, "600 K": 23, "900 K": 32}, "doping_at_that_power_factor_per_cm3": {"300 K": 3e+20, "600 K": 5e+20, "900 K": 8e+20}, "seebeck_coefficient_at_that_power_factor_microvolt_per_K": {"300 K": 135, "600 K": 168, "900 K": 174}, "gap_of_these_bands_eV": 0.79}, "ground_state": {"method": "r²SCAN+rVV10", "program": "dft", "energy_above_hull_meV_per_atom": 11, "magnetic_order": "none"}, "notes_on_the_results": {"notes": ["The undoped crystal's own electrons and holes change the coefficient by 10 μV/K or more up to 10¹⁸ per cm³ at 600 K and up to 10¹⁹ at 900 K, and the second set's often at heavier doping and lower temperature too. Those values, of which some even have their sign reversed, hang on the gap, and on giving electrons and holes the same relaxation time. r²SCAN usually makes a gap too narrow. HSE06 gives these bands a gap of 0.99 eV.", "The bands have a gap of 0.79 eV, against a gap of 1.29 eV without spin–orbit coupling.", "Within 0.3 eV of their top, the valence bands have maxima at the zone-boundary point k = (0.5, 0, 0) (one valley, shared by 2 bands), at a point near k = (0.11, 0.18, 0.47) (2 valleys, 0.09 eV lower), at a point near k = (0.08, 0.16, 0.5) (2 valleys, 0.11 eV lower), at a point near k = (0.44, 0.19, 0.5) (2 valleys, shared by 2 bands, 0.24 eV lower) and further off at other points. Here k is in the reciprocal axes of the conventional cell. Valleys with a barrier of under 15 meV between them count as one. Where two bands cross, the interpolation can make the crossing look like a valley.", "The sums count the calculated bands' states within 1.2 eV of the band edges, with BoltzTraP2's limit on the Fermi function's argument (fd._FD_XMAX) set to 60. For the second set, our script finds the mean squared velocity at each energy in bins of 0.005 meV, on up to eight randomly shifted k-meshes.", "BoltzTraP2 interpolated the bands from 873 k-points that symmetry leaves distinct, and misses further points near the edges by about 1 meV. The crystal's lattice planes lie up to 12.0 Å apart, so each k-point near a band edge was put on a line of 16 across the zone, at right angles to those planes. As a check, the sums were repeated with lines of half as many, and with a Fourier series that is smoother from one line to the next, each time with other random shifts. That changes the given tables of Seebeck coefficients and conductivities by 2% or less, with a coefficient's size taken as at least 86 μV/K and at most 500.", "The undoped values hang on the gap, and the coefficient above all on the assumption that electrons and holes have the same relaxation time. At 600 K they hold only for a perfect crystal, since a real one's defects can outnumber so few carriers. At 300 K so few carriers cross the gap that they aren't given.", "The remaining notes are on the crystal's structure and ground state.", "The crystal lies 11 meV per atom above another structure of this formula, a measured one (COD 9011965) in space group R-3m.", "The ground state's band edges weren't searched for again with spin–orbit coupling, so its gap with that may be too wide."]}, "run_times": {"this_property": ["r²SCAN single point (20 atoms, 20 k-points): 21 s on 4 vCPUs (AMD EPYC).", "r²SCAN single point (20 atoms, 84 k-points): 16 s on 16 vCPUs (AMD EPYC).", "r²SCAN single point with band energies, 4 runs (20 atoms, 20 k-points): from 13 s (bands at 22 k-points) to 20 s (bands at 55 k-points) on 16 vCPUs (AMD EPYC), summing to 68 s.", "r²SCAN+SOC single point with band energies, 4 runs (20 atoms, 20 k-points): from 50 s (bands at 24 k-points) to 1.9 min (bands at 67 k-points) on 16 vCPUs (AMD EPYC), summing to 6.4 min.", "r²SCAN+SOC single point with band energies, 5 runs (20 atoms, 20 k-points): from 3.5 min to 12 min (both of those: bands at 129 k-points) on 16 vCPUs (Intel Xeon), summing to 36 min.", "BoltzTraP2, band interpolation and Boltzmann transport, 3 runs (20 atoms, 20 bands): from 12 s (457 irreducible k-points) to 20 s (873 irreducible k-points) on 4 vCPUs (AMD EPYC), summing to 50 s.", "BoltzTraP2, band interpolation and search for valleys (20 atoms, 20 bands, 232 irreducible k-points): 3 s on 4 vCPUs (AMD EPYC).", "Together these used 12 vCPU-hours."]}}